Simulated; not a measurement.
{"formula": "ZrMn3Ni12", "space_group": "P4/mmm", "property": "relaxed structure and formation energy", "method": {"name": "r²SCAN", "program": "dft", "known_error": "On magnetic metals in our tests, it missed measured formation enthalpies by 0.08 eV per atom and volumes by 2% on average. Its competing phases and elements may have used any of our builds. Put on one zero, their energies agreed within 0.13 meV per atom in nine of ten, but about one magnetic run in fifty ended in another state."}, "notes": ["A learned potential took the relaxation's first steps, and DFT finished it. No distortion of lower symmetry was looked for, except any that an order of spins or orbitals brings, so the crystal may be unstable against one.", "The hull is built from a list of measured and predicted phases of these elements, in the same method. Most of those were relaxed by a learned potential and then loosely by DFT, which in a few left the potential's cell as it was.", "In our tests the cohesive energies of 22 transition metals missed by 0.4 eV per atom on average, and a compound carries its elements' errors in proportion.", "The states at the Fermi level are averaged over about 0.1 eV.", "A label such as Mn1 counts that element's sites, in the structure's order.", "Our list of phases has no other structure of this formula, so none was compared.", "r²SCAN can give a metal moments that are too large, or that the real one lacks, and can choose the wrong order."], "caution": "Some of these results are doubtful; see the notes after them.", "structure": {"cell": {"a": 3.605, "c": 14.28}, "sites": [["Zr", "1a", 0, 0, 0], ["Mn", "1b", 0, 0, 0.5], ["Mn", "2g", 0, 0, 0.2573], ["Ni", "1c", 0.5, 0.5, 0], ["Ni", "1d", 0.5, 0.5, 0.5], ["Ni", "2h", 0.5, 0.5, 0.255], ["Ni", "4i", 0, 0.5, 0.1342], ["Ni", "4i", 0, 0.5, 0.3781]], "relaxed_in": "r²SCAN", "before_relaxation": {"source": "a guess, made by putting other elements into a known structure and scaling its cell", "space_group": "P4/mmm", "cell": {"a": 3.612, "c": 14.319}, "sites": [["Zr", "1a", 0, 0, 0], ["Mn", "1b", 0, 0, 0.5], ["Mn", "2g", 0, 0, 0.2551], ["Ni", "1c", 0.5, 0.5, 0], ["Ni", "1d", 0.5, 0.5, 0.5], ["Ni", "2h", 0.5, 0.5, 0.2533], ["Ni", "4i", 0, 0.5, 0.1291], ["Ni", "4i", 0, 0.5, 0.3772]]}}, "values": {"formation_energy_eV_per_atom": -0.235, "energy_above_hull_meV_per_atom": 28, "cohesive_energy_eV_per_atom": 4.69, "band_gap_eV": 0.0, "states_at_fermi_level_per_eV_per_atom": 0.44, "unenhanced_sommerfeld_coefficient_mJ_per_K2_per_mol_of_atoms": 1.03, "density_g_per_cm3": 8.59, "volume_Å3_per_atom": 11.6, "magnetic_order": "ferromagnetic", "kind_of_order_is_decided_in_this_method": false, "net_moment_μB_per_formula_unit": 16.34, "dimensions_of_bonding": 3, "is_polar": false, "nearest_neighbours_Å": {"Mn–Ni": 2.49, "Ni–Ni": 2.5, "Zr–Ni": 2.55}, "neighbours": {"Zr": "12 Ni (4 at 2.55 and 8 at 2.63 Å) [cuboctahedron]", "Mn1 and Mn2": "12 Ni at 2.49 to 2.55 Å [cuboctahedron]", "Ni1": "4 Zr at 2.55 Å and 8 Ni at 2.63 Å [cuboctahedron]", "Ni2 and Ni3": "8 Ni at 2.50 to 2.52 Å and 4 Mn at 2.55 Å [cuboctahedron]", "Ni4": "8 Ni (2 at 2.50, 4 at 2.55 and 2 at 2.63 Å), 2 Mn at 2.52 Å and 2 Zr at 2.63 Å [cuboctahedron]", "Ni5": "4 Mn (2 at 2.49 and 2 at 2.51 Å) and 8 Ni (2 at 2.51, 2 at 2.52 and 4 at 2.55 Å) [cuboctahedron]"}, "shortest_distances_of_other_pairs_Å": {"Mn–Mn": 3.47, "Zr–Zr": 3.6, "Zr–Mn": 3.67}, "lowest_mixture_of_other_formulas": [{"formula": "MnNi3", "space_group": "Pm-3m", "share_of_atoms": 0.75, "formation_energy_eV_per_atom": -0.203, "structure_is_from": "the Materials Project"}, {"formula": "ZrNi3", "space_group": "P6_3/mmc", "share_of_atoms": 0.25, "formation_energy_eV_per_atom": -0.441, "structure_is_from": "the Materials Project"}], "energy_above_that_mixture_meV_per_atom": 28}, "notes_on_the_results": {"notes": ["The formation energy is relative to ω-Zr (lower in r²SCAN than its usual form), antiferromagnetic δ-Mn (lower in r²SCAN than its usual form) and ferromagnetic fcc Ni.", "The magnetic order is undecided, since the lowest states are too close to rank with confidence."]}, "run_times": {"relaxation_and_ground_state": ["The learned potential PET-OMat, first guess at the structure, which DFT may not use (16 atoms): 14 s on 4 vCPUs (Intel Xeon).", "r²SCAN single point, 6 runs (16 atoms, spin-polarised): from 19 s (50 k-points) to 51 s (196 k-points, light settings) on 4 vCPUs (Intel Xeon), summing to 3.7 min.", "r²SCAN single point, 15 runs (spin-polarised): from 19 s (32 atoms, 100 k-points, light settings) to 76 s (32 atoms, 648 k-points) on 16 vCPUs, summing to 11 min.", "r²SCAN relaxation, 2 runs (spin-polarised): 13 s (16 atoms, 200 k-points, 5 steps) and 3.1 min (32 atoms, 648 k-points, 4 steps) on 16 vCPUs.", "r²SCAN single point with band energies (16 atoms, 1,296 k-points, bands at 141 k-points, spin-polarised): 34 s on 16 vCPUs (AMD EPYC).", "Together these used 4.3 vCPU-hours."]}}